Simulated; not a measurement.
{"property": "adsorption energy beyond DFT", "adsorbate": "SiH4", "adsorbate_name": "silane", "adsorbate_formula": "H4Si", "surface": "bare monoclinic HfO₂(001)", "series": ["Adsorption of the hydrides of Si, P, S and Cl on bare monoclinic HfO₂(001), changing the element", "Adsorption of the methylsilanes on bare monoclinic HfO₂(001), changing the number of methyl groups", "Adsorption of the dimethylaminosilanes on bare monoclinic HfO₂(001), changing the number of amino groups", "Adsorption of the compounds SiX4 on bare monoclinic HfO₂(001), changing the ligands", "Adsorption of the compounds MH4 on bare monoclinic HfO₂(001), changing the central atom M", "Adsorption of SiH4 on bare HfO₂, changing its form and face", "Adsorption of SiH4 on monoclinic HfO₂(001), changing how the surface is ended"], "definition": "The energy of the slab with one adsorbate, less those of the relaxed clean slab and the free adsorbate, so that a negative one means binding. It has no zero-point, thermal or spin–orbit term.", "slab": "The slab was cut from the bulk crystal, with 4 trilayers, of which the lowest is held. Its back is bare and relaxed. Its cell has 64 O and 32 Hf, and one adsorbate on one side, which is 0.95 per nm².", "structures": "A value beyond DFT is from single points on r²SCAN+rVV10's lattice and structures, and not at its own minimum. The structure with the adsorbate is the lowest found in which it stays whole, from poses that learned potentials proposed. Its Si is bonded to 1 Hf and 1 O of the surface; 3 of its H are each bonded to 1 Hf of the surface. Within the slab 1 Hf–O bond opened and 1 Hf–O bond formed.", "methods": {"RPA": "Exact exchange and the RPA's correlation on PBEsol's orbitals, with PAW, cutoffs of 570 eV for the orbitals and 200 eV for the response, and the DFT code's own corrections for that cutoff and for the mesh. It takes the whole slab, without spin, in a cell 24 Å high, with the Γ point, and the free adsorbate in a box. rSE adds renormalised single excitations.", "the functionals": "Plane-wave PAW DFT, with a dipole correction and Gaussian smearing of 0.01 eV, extrapolated to none. r²SCAN+rVV10 relaxed the slabs at a cutoff of 570 eV with the Γ point. rev-vdW-DF2, RPBE-D3, HSE06-D3 and ωB97M-V are self-consistent single points on those structures, at 510 eV (570 for ωB97M-V). D3 is the dftd3 library's, with zero damping for RPBE and Becke–Johnson damping for HSE06. The free adsorbate is in a box, at Γ. The DFT code's cutoffs are the middle of a smooth edge, and its single points have its search for lower electronic states. The slab's runs have no spin, and that with the adsorbate was tested for a magnetic state."}, "known_errors": {"beyond DFT": "This sort of face and adsorbate is unchecked against measurements. Against 13 measured energies of small molecules on bare TiO₂, RPA+rSE erred by 0.23 eV (29%) on average, nearly all by binding too strongly, which missed our marks; RPA erred by 0.06 eV (8%) on average, which met our marks; r²SCAN+rVV10 erred by 0.14 eV (18%) in the same cases. rSE can overshoot in bonds to a metal with an empty d shell. In 76 adsorptions on covalent faces, mostly weak ones (with a median of 0.4 eV), correcting a cluster to CCSD(T) moved RPA+rSE by 0.03 eV (6%) on average, and the RPA alone lay 0.09 eV (17%) from the result. In tests of convergence alone, a finer mesh or a higher response cutoff moved the RPA by 0.01 eV (1%) on average.", "the functionals": "Against 25 measured energies of small molecules on bare MgO, TiO₂ and ZnO, r²SCAN+rVV10 passed our check. It missed them by 0.12 eV on average (20% of their mean), always binding too strongly, and changes between like cases by 0.08 eV (23%). The other methods' errors in the energies were 9% in rev-vdW-DF2, 17% in RPBE-D3, 24% in HSE06-D3 and 19% in ωB97M-V. None of those adsorbates had Si, so this case counts as unchecked. In 76 adsorptions of molecules on silicon and, less often, its oxide and nitride, mostly weak ones, the mean differences from our values corrected to CCSD(T) were 8% (0.05 eV) for r²SCAN+rVV10, 10% for rev-vdW-DF2, 12% for ωB97M-V, 15% for RPBE-D3 and 17% for HSE06-D3. In 70 random cases, two searches that were at least as thorough as this one differed by over 0.05 eV in five (by up to 1.2 eV, or about 50%), and in a sixth only one of them found a minimum with the molecule whole. So a lower structure is missed in a few per cent or more. In 25 cases, 1.3 to 2 times the area moved the energy by 0.02 eV on average (1%), and 0.19 at most. In 27 cases on nine crystalline faces, a slab half as thick again moved it by 0.01 eV on average (1%) and 0.08 at most, but on rutile TiO₂(110) the thickness moved it by up to 0.3 eV (12%)."}, "notes": ["The energies here count from a higher, metastable form.", "In r²SCAN+rVV10 the search also met a lower product of a reaction, so the whole adsorbate is at best metastable."], "adsorption_energy_eV": {"RPA+rSE": -1.49, "RPA": -1.34, "r²SCAN+rVV10": -1.62, "rev-vdW-DF2": -1.21, "RPBE-D3": -0.99, "HSE06-D3": -1.75, "ωB97M-V": -1.51}, "agreement": "All the methods agree on the sign.", "parts_of_RPA+rSE_eV": {"without_correlation": -0.01, "RPA_correlation": -1.33, "single_excitations": -0.15}, "structure": {"about": "In Å, from the slab's nearest atom, with z along the outward normal.", "cell_ang": [[10.179, 0.0, 0.0], [0.0, 10.368, 0.0], [0.0, 0.0, 27.0]], "adsorbate": ["Si -1.48 -0.03 0.80", "H -3.09 -0.15 0.43", "H -1.56 -1.56 0.48", "H -1.47 0.02 2.27", "H -1.77 1.48 0.42"], "nearest_atoms_of_the_slab": ["O 0.00 0.00 0.00", "Hf -3.42 1.42 -0.84", "Hf -0.15 -1.75 -1.19", "O -2.04 2.55 -1.68", "O -1.87 -2.72 -1.69", "O -4.05 -0.21 -1.97", "O 0.64 2.69 -0.03", "O 0.83 -3.04 -0.04", "O -4.46 -2.66 -0.04", "Hf -0.58 3.83 -1.10", "O -4.60 2.60 0.06", "Hf -5.61 -1.36 -1.13", "Hf -3.23 -3.93 -0.93", "O -1.28 -0.55 -2.80", "Hf 1.68 1.16 -0.86", "O -1.79 -5.21 -0.25", "O -6.85 -0.04 -0.33"]}, "run_times": ["the RPA on PBEsol's orbitals, in the DFT code (101 atoms): 59 s on one H100.", "the RPA on PBEsol's orbitals, in the DFT code (96 atoms): 47 s on one H200.", "the RPA on PBEsol's orbitals, for the free adsorbate, in the DFT code (5 atoms): 13 s on one H200."]}